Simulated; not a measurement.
{"formula": "Sr4Hf3SnO12", "space_group": "P-1", "property": "point defect", "of": {"defect": "Sn vacancy"}, "method": {"name": "HSE06 supercell at one k-point, with the atoms held where r²SCAN left them after a search in PBEsol, and corrected for its size", "program": "VASP 6.6.1, with our DFT code for the band gap and the permittivities, and pydefect 0.10.1 for the correction", "known_error": "This sort of defect wasn't checked systematically, but donors' levels deeper than 0.1 eV were 0.3 eV from measured ones on average, and anion vacancies' 0.5 eV; it binds localised holes less deeply than our study in r²SCAN, by up to 2 eV in the widest gaps."}, "notes": ["Charges from +4 to −4 were calculated, in a supercell of 80 atoms whose images lie 11.5 Å apart. There, at one mean-value k-point, away from Γ, VASP relaxed 78 defect structures with PBEsol, and then, with r²SCAN, the best at each charge that the defect held. A relaxation stops, often at its first step in the second functional, once it is predicted to gain under 4 meV more in the first or 8 meV in the second, and that gain is counted. One that runs out of steps may have up to 50 meV left. The size correction (after Kumagai and Oba) uses a static permittivity of 23 to 28 by axis.", "Only the nearest neighbours are listed, so longer bonds may be left out.", "The remaining notes are on the crystal's structure and ground state.", "The gap in r²SCAN is typically 20 to 30% too narrow, by our tests."], "caution": "Some of these results are doubtful; see the notes after them.", "structure": {"cell": {"a": 5.757, "b": 5.779, "c": 8.146, "alpha": 90.03, "beta": 90.02, "gamma": 90.03}, "sites": [["Sr", "2i", 0.0061, 0.5249, 0.2511], ["Sr", "2i", 0.4955, 0.0256, 0.2514], ["Hf", "1a", 0, 0, 0], ["Hf", "1b", 0, 0, 0.5], ["Hf", "1e", 0.5, 0.5, 0], ["Sn", "1h", 0.5, 0.5, 0.5], ["O", "2i", 0.0668, 0.0145, 0.7498], ["O", "2i", 0.215, 0.285, 0.035], ["O", "2i", 0.2227, 0.2787, 0.4638], ["O", "2i", 0.2792, 0.7775, 0.4647], ["O", "2i", 0.2851, 0.7848, 0.0346], ["O", "2i", 0.4323, 0.5134, 0.749]], "relaxed_in": "r²SCAN", "starting_structure": "a guess, made by putting other elements into another crystal's structure, and relaxing or resizing it with learned potentials"}, "values": {"host_band_gap_eV": 5.93, "stable_charges": null, "transition_levels": [{"charges": "+3/0", "above_valence_band_eV": null, "below_conduction_band_eV": null}, {"charges": "0/-4", "above_valence_band_eV": 1.79, "below_conduction_band_eV": 4.14}]}, "ground_state": {"method": "r²SCAN", "program": "our DFT code", "energy_above_hull_meV_per_atom": 0, "magnetic_order": "none"}, "notes_on_the_results": {"notes": ["VASP then ran HSE06 on nine of the defect's structures and on the perfect cell, with the atoms held. Those are the states that were stable in r²SCAN or might become so, and the hybrid hasn't tested any other charge. The valence-band top is the perfect cell's highest level, moved by r²SCAN's step from its k-point to the true top, and the gap of 5.9 eV is HSE06's by our DFT code. These values leave out spin–orbit coupling, which hardly changes the ground state's gap.", "The study in r²SCAN has these doubts. The closed shell at a charge of +2 came out unstable beside a stable open one, from whose structure it wasn't started. So a lower form or spin of it may have been missed, and its energy and levels aren't settled. With the Fermi level at the conduction-band bottom, Hf on Sn's site and a distant vacancy of Hf together cost 3.0 eV less, so there this vacancy may turn into such a pair. By this method a hole also traps itself in the perfect crystal, by 0.52 eV, so no more than the rest of its depth binds it to the defect. A charge of +1 may be stable too, since there is only a bound on its energy. The hybrid ran only on its structures, so a level beside a charge of +2 isn't settled here either.", "As the Fermi level rises through the gap, the defect's charge seems to go from +3 to 0, then −4. (+3/0) isn't settled: at a charge of +1, its electron might trap itself in so polar a crystal, and no distortion that would trap it was calculated. The charge of 0 may not be stable at all, since the state at a charge of +1 may lie lower. (0/−4) lies 1.79 eV above the valence-band top and 4.14 eV below the conduction-band bottom. It takes more than one electron at once (negative U), and there the charge −1 lies 0.31 eV higher, −2 lies 0.49 eV higher and −3 lies 0.30 eV higher.", "Counting from the valence-band top, the study from r²SCAN's energies, in the same gap, has (+4/+3) at 0.52 eV; (+3/0) unsettled at 1.33 eV; (0/−3) at 1.66 eV; (−3/−4) at 1.87 eV. That study's energy at a charge of −3 isn't plain r²SCAN's, whose self-interaction tends to spread a carrier. The trapped hole's energy is taken from its orbital, as calculated in the same structure without that carrier. Not all of that study's levels are settled.", "At a charge of −4, its 6 nearest O (at first 2.07 Å away) move about 0.2 Å outwards. At a charge of 0, one O atom nearby moves 1.9 Å, and then has 2 O at 1.47 Å. At a charge of +3, with one unpaired electron and 92% of the atoms' spin on two O, one O atom nearby moves 1.8 Å, and then has 2 O at 1.47 to 1.52 Å, while one other O atom moves 1.7 Å, and 5 atoms have between them formed 3 O–O bonds of 1.36 to 1.52 Å.", "At a charge of −1, HSE06 leaves a force of 1.8 eV/Å, net of any in the perfect cell, on an atom of a localised state that misses being stable by 0.31 eV, so that state might gain up to some tenths of an eV by relaxing. With self-interaction taken out, the study in r²SCAN traps a hole 1.87 eV from the valence-band top, at a charge of −3. Methods can differ by half an eV or more on such a carrier, even on one structure.", "At a charge of −4 at least one starting structure didn't settle, or rearranged the whole cell, and is left out. At a charge of −2 or above, the vacancy's holes can bond the anions around it in many ways. So further starting structures brought those anions together, or moved one towards the empty site. The most promising new structures, if any, were also relaxed in r²SCAN, and count where it finds them clearly lower. A still lower one isn't ruled out.", "These further numbers aren't settled. By HSE06's own states, at +4, +3, +2, 0, −1, −2, −3 and −4, (+3/0) lies 1.38 eV above the valence-band top.", "HSE06 often makes so wide a gap too narrow, by a few tenths of an eV or, in the widest, by over 2 eV, so levels may lie further from one edge or both than is given, and one just inside the true gap may be missed."]}, "run_times": {"this_property": ["Our DFT code, r²SCAN single point (20 atoms, 36 k-points): 15 s on 4 vCPUs (Intel Xeon).", "Our DFT code, HSE06 single point with band energies (20 atoms, 24 k-points, bands at 2 k-points): 1.9 min on 16 vCPUs (AMD EPYC).", "Our DFT code, r²SCAN single point with band energies (20 atoms, 64 k-points, bands at 4 k-points): 11 s on 16 vCPUs (AMD EPYC).", "Our DFT code, r²SCAN DFPT Γ-point phonons, permittivity and Born charges with their ground state (20 atoms, 36 k-points, further k-points of its own for the field's response): 65 s on 16 vCPUs (AMD EPYC).", "pydefect, finite-size charge corrections, 90 runs: 2 to 6 s each on 4 vCPUs, summing to 3.8 min.", "Its runs, timed or not, include those on the perfect crystal, and the semilocal search for the defect's structures."]}}